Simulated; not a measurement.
{"formula": "Ac2NTeF", "space_group": "I-4m2", "property": "refractive index and optical absorption", "method": {"name": "r²SCAN with spin–orbit coupling, by independent particles, with the shift that would give HSE06's gap without the coupling, and without excitons, local fields or phonons", "program": "dft", "known_error": "In our tests it missed 15 measured gaps of compounds of Tl, Pb or Bi by 0.4 eV on average, mostly too low, and eight refractive indices were 4% too high."}, "notes": ["Each transition is smeared by 0.1 eV, which limits how well an onset is placed.", "The onsets share the error of HSE06's gap. In our tests on 150 semiconductors to which it gave 1 to 4 eV, HSE06 missed the measured gap by 0.3 eV on average, and was up to about 1 eV too narrow in ionic ones.", "The remaining notes are on the crystal's structure and ground state.", "The gap in r²SCAN+rVV10 is typically 20 to 30% too narrow, by our tests."], "values": {"refractive_index_at_long_wavelengths": 2.53, "electronic_permittivity": 6.38, "refractive_index_at_589_nm": 2.73, "refractive_index_at_589_nm_by_polarisation": {"across c": 2.77, "along c": 2.65}, "birefringence_at_long_wavelengths": 0.063, "birefringence_at_589_nm": 0.121, "abbe_number": null, "onset_of_direct_absorption_at_1_per_μm_eV": 2.5, "onset_above_band_gap_eV": 0.14, "onset_of_direct_absorption_at_10_per_μm_eV": 3.23, "direct_absorption_at_589_nm_per_μm": 0, "efficiency_of_an_ideal_solar_cell_0.5_μm_thick_by_direct_absorption_percent": 11.3}, "structure": {"cell": {"a": 4.244, "c": 13.739}, "sites": [["Ac", "4e", 0, 0, 0.3474], ["N", "2c", 0, 0.5, 0.25], ["Te", "2a", 0, 0, 0], ["F", "2d", 0, 0.5, 0.75]], "relaxed_in": "r²SCAN+rVV10", "starting_structure": "a calculated one from the Alexandria database"}, "ground_state": {"method": "r²SCAN+rVV10", "program": "dft", "energy_above_hull_meV_per_atom": 0, "magnetic_order": "none"}, "notes_on_the_results": {"notes": ["Every transition is moved up by 0.38 eV, which without the coupling would make the least direct gap 2.76 eV, as in HSE06. The coupling narrows r²SCAN's least direct gap by 0.30 eV, to 2.08 eV, which the shift makes 2.46 eV. It widens r²SCAN's band gap by 0.01 eV, and the same change turns the 2.35 eV in HSE06 into 2.36 eV.", "Some polarisation reaches 1 per μm at 2.47 eV, and at 2.81 eV all of them do, a spread of 0.34 eV. By axis, it is first reached at 2.47 eV across c and 2.81 eV along c.", "Up to 9 eV, the mean ε₂, smoothed by 0.1 eV, has a peak of 13 at 5.2 eV.", "The mean index rises by 0.2270 from 656 to 486 nm, for an Abbe number of 7.6, which doesn't count, since the crystal absorbs at or near those wavelengths.", "Sunlight (AM1.5G) offers 8.0 mA/cm² above the band gap of 2.36 eV, of which a film 500 nm thick on a mirror, with no reflection at its front, absorbs 6.0 by direct transitions. With only the radiative loss of a perfect absorber with that gap, a film's efficiency would be 11.3%.", "Without the coupling, by the same functional and shift, absorption would reach 1 per μm at 2.76 eV, which is 0.41 eV above its band gap of 2.35 eV; the spread between polarisations would be 0.49 eV; the index at 589 nm would be 2.71; a film's efficiency would be 6.3%."]}, "run_times": {"this_property": ["r²SCAN single point, 2 runs (5 atoms): 8 s (72 k-points) and 12 s (288 k-points) on 4 vCPUs (Intel Xeon).", "r²SCAN single point with band energies, 2 runs (5 atoms, 72 k-points): 9 s (bands at 7 k-points) and 16 s (bands at 54 k-points) on 4 vCPUs (Intel Xeon).", "HSE06 single point with band energies (5 atoms, 72 k-points, bands at 1 k-point): 15 s on 16 vCPUs (Intel Xeon).", "r²SCAN+SOC single point with band energies (5 atoms, 72 k-points, with a search for the band edges over many further k-points): 59 s on 16 vCPUs (Intel Xeon).", "r²SCAN+SOC single point with independent-particle optics (5 atoms, 147 k-points, 18,375-point k-mesh for the optics, 96 empty bands): 13 min on 32 vCPUs (Intel Xeon).", "r²SCAN single point with independent-particle optics (5 atoms, 147 k-points, 18,375-point k-mesh for the optics, 48 empty bands): 4.7 min on 16 vCPUs (Intel Xeon).", "r²SCAN single point with independent-particle optics (5 atoms, 147 k-points, 48 empty bands, k·p interpolation between the k-points): 1.7 min on 4 vCPUs (Intel Xeon).", "Together these used 8.6 vCPU-hours."]}}